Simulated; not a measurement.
{"formula": "Cd3BeTe4", "space_group": "I-42m", "property": "self-trapping of a carrier as a small polaron", "of": {"carrier": "hole"}, "method": {"name": "r²SCAN+rVV10 supercell at one k-point, searched from several distortions in PBEsol, with the carrier's self-interaction avoided by taking its energy from an orbital of the distorted, neutral cell and its forces from a run with a twentieth of it", "program": "VASP 6.6.1, with our DFT code for the permittivities", "known_error": "In 34 cases in oxides and halides, of which only three were free holes, it agreed with measurement on whether a carrier traps itself."}, "notes": ["A starting distortion around a single atom was calculated for Te, and for no other element.", "The values leave out spin–orbit coupling.", "The remaining notes are on the crystal's structure and ground state.", "The gap in r²SCAN+rVV10 is typically 20 to 30% too narrow, by our tests.", "With spin–orbit coupling a gap in r²SCAN+rVV10 is usually too narrow, so it needn't be nearer the real one than the gap without."], "values": {"trapping_energy_eV": 0.0}, "structure": {"cell": {"a": 6.305, "c": 12.496}, "sites": [["Cd", "2a", 0, 0, 0], ["Cd", "4d", 0, 0.5, 0.25], ["Be", "2b", 0, 0, 0.5], ["Te", "8i", 0.2248, 0.2248, 0.3857]], "relaxed_in": "r²SCAN+rVV10", "starting_structure": "a calculated one from the Alexandria database"}, "ground_state": {"method": "r²SCAN+rVV10", "program": "our DFT code", "energy_above_hull_meV_per_atom": 15, "magnetic_order": "none"}, "notes_on_the_results": {"notes": ["The supercell has 48 atoms, and its images lie 11.8 Å apart. In that cell, at one mean-value k-point, away from Γ, VASP relaxed three starting distortions with PBEsol, in which none bound the hole, and then the likeliest of them with r²SCAN+rVV10. In r²SCAN+rVV10, at that k-point, the undistorted cell's highest filled orbital is 84% on Te and 14% on Cd, counting only what lies within spheres about the atoms.", "No self-trapped hole was found. From the likeliest starting structure it spread too far to count as localised in both functionals, even when the forces that it exerts on the atoms were artificially increased. So the trapping energy is given as 0. A large polaron, wider than the cell, isn't ruled out."]}, "run_times": {"this_property": ["Our DFT code, r²SCAN single point, 2 runs (8 atoms): 8 s (36 k-points) and 11 s (147 k-points) on 4 vCPUs (AMD EPYC).", "Our DFT code, r²SCAN single point with band energies, 2 runs (8 atoms, 36 k-points): 7 s (bands at 3 k-points) and 16 s (bands at 39 k-points) on 4 vCPUs (AMD EPYC).", "Our DFT code, r²SCAN DFPT Γ-point phonons, permittivity and Born charges with their ground state (8 atoms, 75 k-points, 6×6×6 k-mesh for the density and further k-points of its own for the field's response): 51 s on 16 vCPUs (AMD EPYC)."]}}